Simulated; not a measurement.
{"formula": "LaYCo2O6", "space_group": "Pmc2_1", "property": "orbital make-up of the electronic states", "method": {"name": "r²SCAN+U (U = 2.3 eV on Co), with Löwdin's projections of the states", "program": "our DFT code", "known_error": "In our tests on eleven compounds of Cr to Ni, VASP's U, which acts on other orbitals than our DFT code's, gave the d states 1 to 9 points more of the valence edge, in one made the lowest empty state another band's, and moved the d states' centre up by up to 0.4 eV and the anion's p down by up to 0.6 in the five where those were compared, while another choice of orbitals often changes a share by 10 to 60% of itself."}, "notes": ["Our DFT code projects the states on free atoms' orbitals, made orthogonal by Löwdin's method, and our own script averages over energy, so counts and shares are approximate.", "A shell's centre is the mean energy of the middle 80% of its filled states, over all its element's atoms, and its marks are the means around their 10% and 90% points. Its count includes its share of the bonds, so a formally empty shell has one too.", "What a shell has below the lowest energy that is counted, as in the 2s bands of N, O and F, is left out, so its count can be short.", "Energies are from the valence-band top, and states are counted down to −12 eV. A shell may have gaps between its marks, so its centre is a mean and needn't be a level. Weight in a distant band can pull a mark far out, and the centre too.", "The U lowers the filled states of the shell that it acts on and raises the empty ones, so these figures depend on its size.", "The shares of the highest filled and the lowest empty state are means over any states that are degenerate with them. Those within 0.3 eV can differ, since a flatter band nearby can outweigh that state.", "The rest of the states lies in shells that aren't named, such as most elements' outer s, or in no orbital, as between the atoms. Most metals' empty p shells aren't projected on, so their neighbours' counts and shares take in part of that weight.", "The d shells of La and Y are wide enough to take in part of the neighbours' states, so their weight in the filled states can be too high.", "The f shell of La is empty in the free atom, so its count is mixed in from other states, and its weight in the filled states depends much on the projection.", "The remaining notes are on the crystal's structure and ground state.", "In a compound of low-spin Fe, Co or Ni without moments, the gap in r²SCAN+U can be too wide as well as too narrow."], "values": {"filled_shells": {"La 5d": {"electrons_per_atom": 1.2, "centre_eV": -2.87, "lower_mark_eV": -4.9, "upper_mark_eV": -0.6}, "La 4f": {"electrons_per_atom": 0.2, "centre_eV": -1.82, "lower_mark_eV": -4.3, "upper_mark_eV": -0.4}, "Y 4d": {"electrons_per_atom": 1.1, "centre_eV": -2.96, "lower_mark_eV": -5.1, "upper_mark_eV": -0.7}, "Co 3d": {"electrons_per_atom": 7.1, "centre_eV": -2.25, "lower_mark_eV": -4.5, "upper_mark_eV": -0.3}, "O 2p": {"electrons_per_atom": 4.9, "centre_eV": -2.52, "lower_mark_eV": -4.9, "upper_mark_eV": -0.4}}, "shares_within_0.3_eV_of_the_valence_band_top_percent": {"O 2p": 54, "Co 3d": 41, "La 5d": 1, "Y 4d": 1, "the rest": 2}, "shares_within_0.3_eV_of_the_conduction_band_bottom_percent": {"Co 3d": 80, "O 2p": 13, "Y 4d": 1, "the rest": 6}, "shares_of_the_highest_filled_state_percent": {"Co 3d": 51, "O 2p": 44, "the rest": 4}, "shares_of_the_lowest_empty_state_percent": {"Co 3d": 84, "O 2p": 9, "La 5d": 1, "Y 4d": 1, "the rest": 6}}, "structure": {"cell": {"a": 7.542, "b": 5.286, "c": 5.366}, "sites": [["La", "2a", 0, 0.2429, 0], ["Y", "2b", 0.5, 0.2622, 0.0927], ["Co", "4c", 0.2578, 0.2476, 0.5378], ["O", "2a", 0, 0.3101, 0.5401], ["O", "2b", 0.5, 0.1598, 0.5126], ["O", "4c", 0.2227, 0.0449, 0.2428], ["O", "4c", 0.3026, 0.4593, 0.8261]], "relaxed_in": "r²SCAN+U (U = 2.3 eV on Co)", "starting_structure": "a guess, made by putting other elements into another crystal's structure, and relaxing or resizing it with learned potentials"}, "ground_state": {"method": "r²SCAN+U", "program": "our DFT code", "energy_above_hull_meV_per_atom": 27, "magnetic_order": "none"}, "notes_on_the_results": {"notes": ["The remaining notes are on the crystal's structure and ground state.", "Another structure of this formula, one built by analogy with a form of LaNdCo₂O₆, in space group Pmc2_1, which starts out like the crystal and relaxes to a lower minimum, lies 8 meV per atom below the crystal."]}, "run_times": {"this_property": ["Our DFT code, r²SCAN+U single point with density of states (20 atoms, 100 k-points, 968-point k-mesh for the density of states): 64 s on 16 vCPUs (AMD EPYC)."]}}